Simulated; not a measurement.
{"step": "AlH3(N(CH3)3)* → AlH3* + N(CH3)3*", "covered_by": "I*, 9 in the cell, or 6.4 a nm²", "face": "Al₃Ti(110)", "about": "Part of a network of reactions for the thermal atomic layer deposition of Al3Ti on itself. The slab was cut from the crystal at rev-vdW-DF2's lattice (a = 3.833, c = 8.610 Å), and is 8.1 Å thick, with its lowest 57% of atoms held and Al outermost. In rev-vdW-DF2 it had the lowest surface energy of 23 endings of 9 low-index faces that aren't polar, each in its smallest cell, at chemical potentials midway between those of the film's equilibria with its two neighbouring solids. In rev-vdW-DF2's tests of this slab with Cl, CO and an adatom, a finer k-mesh than the energies' moved an energy of adsorption by up to 0.03 eV (1.9%), a wider cell (where the site was the same) by 0.007 eV (0.5%), and more held layers by 0.07 eV (4.5%), where the percentages are of those energies' mean size.", "method": "Plane-wave PAW DFT in our DFT code. rev-vdW-DF2 made the structures and vibrations, from starts that learned potentials proposed, and r²SCAN+rVV10, optB88-vdW and RPBE are single points on those structures. optB88-vdW is close kin to rev-vdW-DF2, so their agreement shows little. RPBE has no dispersion, so it binds large fragments too weakly, to the slab and to each other. A star marks what is adsorbed. Energies are electronic, with no zero-point energy unless they say so. PET-MAD ran with D3 dispersion. The slab is Al66Ti18, with its lowest 48 atoms held, in a cell of 1.40 nm² by 27.5 Å, with a dipole correction. Its k-mesh is 2×2 shifted for structures and 3×3 shifted for energies, which are extrapolated from a Gaussian smearing of 0.2 eV. Each energy had a search for lower electronic states. rev-vdW-DF2's also tested for a magnet, and the other methods have spin only where it found one. In a bond or a structure the slab's atoms are marked (s) and the layer's (l), and z is from the slab's highest atom under the layer alone. Atoms count as bonded within 1.22 times the sum of their covalent radii plus 0.1 Å, and hollows of different stacking aren't told apart. Wavenumbers are with the slab held still, so by the reduced mass the stretch of a bond to one of its atoms is too low, by up to about half where that atom is much the lighter. The layer is held still too, so the stretch of a heavy atom's bond to one of its light atoms can be several times too low. The layer's copies are spectators, and whatever the equation names is added to them. Every structure has that same count, which stay whole on the slab but are arranged anew, and its energy is taken against the layer alone, as its own search arranged it, which needn't be the lowest way. What is added can squeeze the spectators into the rest of a small cell, which can cost more than on a wide face at this coverage. Only a metal atom that is added, bare or in a complex, may bond to spectators, and not if one of its ligands is their like. Any other bond to one counts as another species, and so as another step. Whether such a layer would form, or last at a process's temperature, isn't tested here. Each reactant and product is at its lowest found, in a cell of its own with the whole layer. But AlH3(N(CH3)3)* was sought by landing the free molecule, so a lower form may lie behind a barrier. A path may pass through such a form, and the values still count from the given one.", "the_layer_alone_in_rev-vdW-DF2": {"copies_by_their_bonds": {"I to 1 Al": 3, "I to 1 Al and 1 Ti": 2, "I to 2 Al and 1 Ti": 2, "I to 2 Al": 2}}, "search": "The learned potential PET-MAD began 36 scans and 80 guesses with the bonds half made, tried tops in 96 further arrangements of the spectators, and refined the lowest. DFT tried 2 of its lowest paths, and a lower one may exist. Moves between sites, of the spectators too, are taken to be faster than the step.", "known_errors": ["Against 15 barriers of small molecules on Ru, Rh, Ir and NiAl, derived from measurements (three are those of functionals that match molecular beams, one of them RPBE), the mean absolute error was 0.41 eV (46% of the mean size) in rev-vdW-DF2, 0.50 (55%) in r²SCAN+rVV10, 0.35 (39%) in optB88-vdW and 0.16 (18%) in RPBE. On average rev-vdW-DF2 put the 7 from the gas 0.56 eV (77%) too low, the 5 splittings on the surface 0.29 eV (31%) too low and the 3 recombinations 0.28 eV (22%) too high. In rev-vdW-DF2, 29 differences between them of over 0.2 eV (0.87 on average) were 58% off, and 86% had the right sign. So rev-vdW-DF2 missed our pass mark (0.2 eV and 25%, with differences under 50% off and 85% right in sign). RPBE met it. Trends between faces are barely tested. No measured case had a halogen, a precursor or a large ligand, or was on Mo or a silicide.", "In all 26 whole reactions that were checked against tabulated enthalpies (of metal halides, carbonyls and RuO₄), all four methods put the way from the gaseous precursor to the film too far uphill, by a mean 1.6 to 1.9 eV a molecule (47% to 57% of the mean size). Their spread doesn't show this error, and how it's shared among the steps is unknown.", "That check is of clean faces. Among spectators only two values were checked, water's binding among O on Ru and CO's barrier to burning among O on Rh (with 0.44 of a layer, against the measured 0.5), and the mean absolute error was 0.18 eV (20% of the mean size) in rev-vdW-DF2, 0.33 (37%) in r²SCAN+rVV10, 0.18 (21%) in optB88-vdW and 0.27 (30%) in RPBE. These are too few for a pass.", "A lower arrangement may exist. A fragment that is no step's reactant has seldom had such a start.", "Of 161 random states and tops on covered faces, a search twice as long from another seed found one lower by over 0.1 eV for 29 (18%), by 1.12 eV at most, and only a higher one for 25. It found one for 1 of the 2 that had none.", "In 14 random cases with no spin in the narrower cells, VASP's r²SCAN+rVV10 gave the saddles' heights over their two ends within 0.008 eV of this program's on average (1.0% of their mean size), and 0.04 eV at worst."], "outcome": "On the lowest proposed path DFT couldn't converge this step's saddle, so the barrier is only an estimate, which may be too high or too low. The top is no stationary point: DFT relaxed it with its reacting coordinates held where PET-MAD's path was highest, and with springs on any other bond within the adsorbate that was about to part. ", "top_above_the_reactants_eV": {"clean": {"rev-vdW-DF2": 0.57, "r²SCAN+rVV10": 0.7, "optB88-vdW": 0.54, "RPBE": 0.46}}, "top_above_the_free_molecule_eV": {"clean": {"rev-vdW-DF2": -0.89, "r²SCAN+rVV10": -0.98, "optB88-vdW": -0.84, "RPBE": -0.17}}, "in_rev-vdW-DF2": {"apart": {"AlH3(N(CH3)3)*": "Al to 2 Al; H to 1 Al (×2); H to 1 Ti; Al to a spectator's I (×2)"}, "at_the_top": {"bonds_to_the_slab_Å": {"Al1–Al(s)": [2.89], "H16–Ti(s)": [1.82], "H17–Al(s)": [1.71]}, "own_bonds_Å": {"C2–N6": 1.46, "N6–C7": 1.46, "N6–C11": 1.46, "Al1–H15": 1.59, "Al1–H16": 1.75, "Al1–H17": 1.71}, "bader_charge_e": -0.1, "bader_charges_e": {"Al1": 2.13, "C2": 0.33, "N6": -0.98, "C7": 0.33, "C11": 0.33}, "work_function_eV": {"the_layer_alone": 5.03, "with_it": 4.46}, "wavenumbers_cm-1": "70i 40 55 60 83 106 127 214 224 254 280 283 376 394 416 417 446 529 698 709 814 1018 1019 1033 1081 1082 1135 1173 1251 1252 1390 1391 1426 1427 1429 1431 1448 1454 1457 1576 1614 1857 2836 2839 2849 2971 2973 2976 3015 3017 3020", "to_the_nearest_spectators_Å": ["Al1–I(l) 2.73", "Al1–I(l) 2.80", "H17–I(l) 2.75"], "structure_Å": "Al1 0.00 0.00 1.82; C2 -1.11 1.80 5.04; H3 -1.52 1.95 6.07; H4 -0.26 2.48 4.90; H5 -1.90 2.05 4.32; N6 -0.68 0.41 4.84; C7 0.38 0.07 5.78; H8 1.24 0.74 5.64; H9 0.04 0.14 6.83; H10 0.72 -0.96 5.59; C11 -1.81 -0.51 4.97; H12 -2.26 -0.46 5.98; H13 -2.58 -0.26 4.23; H14 -1.47 -1.54 4.78; H15 -1.37 -0.78 2.01; H16 0.97 -0.15 0.37; H17 -0.87 1.42 1.45; Al(s) -0.71 1.99 -0.15; Ti(s) 0.66 -0.15 -1.43; I(l) 2.07 1.59 2.62; I(l) 1.41 -2.30 2.60; I(l) -0.85 4.16 1.65"}}, "notes": ["AlH3(N(CH3)3)* is bound differently on the clean face (Al to 4 Al and 1 Ti; H to 1 Al (×3)), so the two faces' values are of unlike states.", "In RPBE the reactant lies above the free molecule at this structure, so barriers and rates from that state mean little there."], "doubts": ["The barrier to getting through the layer from the gas has no estimate here, and may be what limits this step.", "Some of these results are doubtful; see the notes after them."], "notes_on_the_results": {"doubts": ["In rev-vdW-DF2 2 of 6 starts of AlH3(N(CH3)3)* didn't stay as they were. The lowest of those became AlH2(N(CH3)3)* + H*, 0.34 eV above the given state, which may be short-lived.", "Another path has a saddle in rev-vdW-DF2, at +0.75 eV from this top."]}, "run_times": ["a search for a fragment's layers with the learned potential PET-MAD (102 atoms): 2,331 s on 16 vCPUs (AMD EPYC).", "anneals by molecular dynamics, and relaxations with a learned potential, and not DFT (93 atoms): 126 s on one shared H100.", "relaxations with a learned potential, and not DFT (93 atoms): 3 s on one shared H100.", "rev-vdW-DF2 relaxation of a slab in our DFT code, 5 runs (93 atoms): 80 to 104 s each on 16 vCPUs (AMD EPYC).", "rev-vdW-DF2 single point on a slab in our DFT code, with a search for lower electronic states, 4 runs (93 to 110 atoms): 29 to 672 s each on 16 vCPUs (AMD EPYC, Intel Xeon).", "a search for a fragment's poses with the learned potential PET-MAD (101 atoms): 839 s on 16 vCPUs (AMD EPYC).", "a search for a step's saddles with the learned potential PET-MAD, 2 runs (101 to 110 atoms): 2,856 to 3,640 s each on 16 vCPUs (AMD EPYC, Intel Xeon).", "a search for a fragment's poses among spectators with the learned potential PET-MAD (110 atoms): 1,231 s on 16 vCPUs (Intel Xeon).", "rev-vdW-DF2 search for a saddle and its ends in our DFT code, with the learned potential PET-MAD choosing the steps (110 atoms): 1,387 s on 16 vCPUs (AMD EPYC).", "r²SCAN+rVV10 single point on a slab in our DFT code, with a search for lower electronic states, 2 runs (93 to 110 atoms): 195 to 222 s each on 16 vCPUs (AMD EPYC, Intel Xeon).", "optB88-vdW single point on a slab in our DFT code, with a search for lower electronic states, 2 runs (93 to 110 atoms): 70 to 101 s each on 16 vCPUs (AMD EPYC, Intel Xeon).", "RPBE single point on a slab in our DFT code, with a search for lower electronic states, 2 runs (93 to 110 atoms): 44 to 105 s each on 16 vCPUs (AMD EPYC, Intel Xeon).", "rev-vdW-DF2 force constants of an adsorbate by finite differences in our DFT code, 3 runs (110 atoms): 481 to 2,144 s each on 16 vCPUs (AMD EPYC, Intel Xeon)."]}